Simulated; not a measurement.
{"formula": "Li4Ge3SiO10", "space_group": "P1", "property": "refractive index and optical absorption", "method": {"name": "r²SCAN by independent particles, moved to HSE06's gap, without excitons, local fields, phonons or spin–orbit coupling", "program": "dft", "known_error": "In our tests on 54 crystals with direct gaps over 1.2 eV, it missed the refractive index measured below the gap by 3% on average, while Abbe numbers were about a quarter too high, and absorption near the edge was often only half the measured."}, "notes": ["The remaining notes are on the crystal's structure and ground state.", "The gap in r²SCAN is typically 20 to 30% too narrow, by our tests."], "structure": {"cell": {"a": 4.926, "b": 6.007, "c": 7.911, "alpha": 89.57, "beta": 72.11, "gamma": 89.92}, "sites": [["Li", "1a", 0, 0, 0], ["Li", "1a", 0.1092, 0.7079, 0.7738], ["Li", "1a", 0.4979, 0.703, 0.005], ["Li", "1a", 0.6097, 0.0005, 0.7787], ["Ge", "1a", 0.4052, 0.1905, 0.1867], ["Ge", "1a", 0.687, 0.5052, 0.6057], ["Ge", "1a", 0.9085, 0.5094, 0.1785], ["Si", "1a", 0.1875, 0.1961, 0.6072], ["O", "1a", 0.015, 0.0199, 0.7496], ["O", "1a", 0.0257, 0.4429, 0.6316], ["O", "1a", 0.2304, 0.1101, 0.4058], ["O", "1a", 0.2738, 0.4606, 0.1562], ["O", "1a", 0.3721, 0.0074, 0.032], ["O", "1a", 0.5027, 0.245, 0.6341], ["O", "1a", 0.5086, 0.6931, 0.7585], ["O", "1a", 0.7285, 0.6058, 0.3916], ["O", "1a", 0.7736, 0.2384, 0.1572], ["O", "1a", 0.8772, 0.6923, 0.0213]], "relaxed_in": "r²SCAN", "starting_structure": "a calculated one from the Alexandria database"}, "values": {"refractive_index_at_long_wavelengths": 1.6, "electronic_permittivity": 2.56, "refractive_index_at_589_nm": 1.62, "birefringence_at_long_wavelengths": 0.008, "birefringence_at_589_nm": 0.008, "abbe_number": 56, "onset_of_direct_absorption_at_1_per_μm_eV": 5.94, "onset_above_band_gap_eV": 0.15, "onset_of_direct_absorption_at_10_per_μm_eV": 6.94, "direct_absorption_at_589_nm_per_μm": 0, "efficiency_of_an_ideal_solar_cell_0.5_μm_thick_by_direct_absorption_percent": 0.0}, "ground_state": {"method": "r²SCAN", "program": "dft", "energy_above_hull_meV_per_atom": 17, "magnetic_order": "none"}, "notes_on_the_results": {"notes": ["Every transition is moved up by 1.19 eV, which makes the least direct gap 5.79 eV, as in HSE06. That is also its band gap.", "The transition across r²SCAN's least direct gap, at Γ, is weak: its Kane energy 2|p|²/m is 0.12 eV, as a mean over polarisations. The first transition at that point whose mean Kane energy is 1 eV or more lies 0.10 eV higher.", "Some polarisation reaches 1 per μm at 5.90 eV, and at 6.11 eV all of them do, a spread of 0.22 eV. The first polarisation lies perpendicular to the bc plane and the last at 17° from b, 88° apart.", "Up to 13 eV, the mean ε₂, smoothed by 0.1 eV, has peaks of 1.9 at 8.1 eV, 1.8 at 8.9 eV and 2.3 at 11.0 eV.", "The onsets share the error of HSE06's gap. In our tests on crystals other than halides to which it gave 4 to 6 eV, HSE06 missed 14 measured band gaps by 0.4 eV on average, nearly always too narrow, and 28 edges of absorption by as much, either way."]}, "run_times": {"this_property": ["HSE06 single point with band energies (18 atoms, 32 k-points, bands at 6 k-points): 27 s on 16 vCPUs (AMD EPYC).", "r²SCAN single point with independent-particle optics (18 atoms, 90 k-points, 45-point k-mesh for the optics, 110 bands, k·p interpolation between the k-points): 27 s on 16 vCPUs (Intel Xeon).", "r²SCAN single point with independent-particle optics (18 atoms, 90 k-points, 1 k-point for the optics, 33 empty bands): 18 s on 16 vCPUs (AMD EPYC).", "Together these used 19 vCPU-minutes."]}}